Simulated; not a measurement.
{"formula": "RuIrO4", "space_group": "I4_1md", "property": "surface energy and work function", "of": {"face": "(1 0 1)", "terminations": ["O, with RuO2 at 0.25 Å, O at 0.50 Å and Ir at 1.37 Å beneath it as cut", "Ru, with O at 0.86 Å and IrO2 at 1.12 Å beneath it as cut"]}, "method": {"name": "r²SCAN on a slab", "program": "dft", "known_error": "In our r²SCAN tests on four faces of Fe and Ni, work functions were 0.25 to 1.0 eV too low, and Fe's mean surface energy matched measurement; other magnets' are untested."}, "notes": ["Those differ slightly, which adds to the error of any difference between the runs, and can by itself fail a check.", "The slab was started in the crystal's magnetic order, and no other was tried at the face.", "The surface stress is rough: in our test on one face of a metal, it went from 0.8 to 1.9 N/m with the mesh and the thickness.", "The moments are sizes, for each element's outermost atoms, however deep those lie. Each is within a sphere whose radius is about 0.4 of its atom's shortest bond, so a change in that bond at the face changes the value by that alone.", "The cut breaks 14.1 Ru–O (1.95 to 1.99 Å) and 3.5 Ir–O (2.00 Å) bonds per nm², for the two new faces together.", "The slab's two sides differ, so its energy and stress are their means, and any pair of numbers is in the order of the terminations.", "The slab is bare and stoichiometric. A learned potential (PET-OMat) chose its cut and starting positions, from which r²SCAN relaxed it, with its middle held. A reconstruction may have been missed, and no other thickness was tried.", "The values leave out spin–orbit coupling.", "The remaining notes are on the crystal's structure and ground state.", "Without a U, r²SCAN can turn an insulating oxide or halide with moments into a metal.", "The magnetic orders were compared without spin–orbit coupling, which is strong on Ru, and can change which is lowest.", "r²SCAN can give a metal moments that are too large, or that the real one lacks, and can choose the wrong order."], "structure": {"cell": {"a": 6.344, "c": 6.286}, "sites": [["Ru", "4a", 0, 0, 0], ["Ir", "4a", 0, 0, 0.4986], ["O", "8b", 0, 0.1926, 0.7502], ["O", "8b", 0, 0.1926, 0.2484]], "relaxed_in": "r²SCAN", "starting_structure": "a calculated one from the Open Quantum Materials Database", "slab": {"atoms": 36, "thickness_A": 13.4, "surface_cell": {"a": 5.48, "b": 5.48, "gamma": 109.2}}}, "values": {"mean_surface_energy_J_per_m2": 2.37, "work_function_eV": [5.97, 4.12], "mean_tensile_surface_stress_averaged_over_directions_N_per_m": -0.4, "outer_atoms_move_out_from_slab_middle_A": [{"O": -0.07}, {"Ru": -0.24}], "moment_within_spheres_of_topmost_atoms_μB": [{"Ru": 0.1}, {"Ru": 0.31}], "their_moment_within_spheres_in_the_crystal_μB": [{"Ru": 0.68}, {"Ru": 0.68}]}, "ground_state": {"method": "r²SCAN", "program": "dft", "energy_above_hull_meV_per_atom": 0, "magnetic_order": "antiferromagnetic"}, "notes_on_the_results": {"notes": ["Another cut of this face gives 2.28 J/m², as the mean of its two sides.", "The remaining notes are on the crystal's structure and ground state.", "Spin–orbit coupling takes the ground state's density of states at the Fermi level from 0.23 to 0.28 per eV per atom."]}, "run_times": {"this_property": ["The learned potential PET-OMat, first guess at the structure, which DFT may not use (12 atoms): 9 s on 4 vCPUs (AMD EPYC).", "The learned potential PET-OMat, screening and relaxations of candidate slabs, 3 runs (at most 96 atoms): from 62 s (1 face) to 4.9 min (13 faces) on 16 vCPUs (AMD EPYC), summing to 8.3 min.", "r²SCAN relaxation in a fixed cell, 5 runs (spin-polarised, cell with vacuum): from 3.3 min (36 atoms, 49 k-points, 6 steps) to 9.9 min (72 atoms, 28 k-points, 7 steps) on 16 vCPUs (AMD EPYC), summing to 25 min.", "r²SCAN single point, 6 runs (spin-polarised): from 80 s (12 atoms, 1,500 k-points) to 5.9 min (24 atoms, 900 k-points) on 16 vCPUs (AMD EPYC), summing to 19 min.", "r²SCAN single point (36 atoms, 100 k-points, spin-polarised, cell with vacuum): 8.0 min on 16 vCPUs (AMD EPYC).", "r²SCAN single point (72 atoms, 60 k-points, spin-polarised, cell with vacuum): 25 min on 32 vCPUs (AMD EPYC).", "Together these used 29 vCPU-hours.", "These runs were for 4 cuts of its faces together."]}}